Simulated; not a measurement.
{"step": "Co(PF3)3* → Co(PF3)2* + PF3*", "face": "Co(0001)", "about": "Part of a network of reactions for the thermal atomic layer deposition of Co on itself. The slab was cut from the crystal at rev-vdW-DF2's lattice (a = 2.478, c = 4.003 Å), and is 6.0 Å thick, with its lowest 50% of atoms held. It's a magnet in rev-vdW-DF2, with up to 1.7 μB on an atom, and the learned potentials that proposed its structures take no spin. In rev-vdW-DF2's tests of this slab with Cl, CO and an adatom, a finer k-mesh than the energies' moved an energy of adsorption by up to 0.02 eV (1.2%), a wider cell (where the site was the same) by 0.01 eV (0.7%), and more held layers by 0.02 eV (0.9%), where the percentages are of those energies' mean size. r²SCAN+rVV10 makes the clean slab a stronger magnet than rev-vdW-DF2 does (1.80 μB an atom against 1.67), and can stand apart on it: counted from CH₄ and H₂, it puts a C atom 0.67 eV higher, against at most 0.13 on the pure metals without spin.", "method": "Plane-wave PAW DFT in our DFT code. rev-vdW-DF2 made the structures and vibrations, from starts that learned potentials proposed, and r²SCAN+rVV10, optB88-vdW and RPBE are single points on those structures. optB88-vdW is close kin to rev-vdW-DF2, so their agreement shows little, and RPBE has no dispersion, so it binds large fragments too weakly. A star marks what is adsorbed. Each fragment is alone in its cell on a clean face, where a film that grows is crowded and rough. Energies are electronic, with no zero-point energy unless they say so. The slab is Co100, with its lowest 50 atoms held, in a cell of 1.33 nm² by 22.5 Å, with a dipole correction. Its k-mesh is 2×2 shifted for structures and 2×2 shifted for energies, which are extrapolated from a Gaussian smearing of 0.2 eV. Each energy had a search for lower electronic states. rev-vdW-DF2's also tested for a magnet, and the other methods have spin only where it found one. Wavenumbers are with the slab held still, so by the reduced mass the stretch of a bond to one of its atoms is too low, by up to about half where that atom is much the lighter. Reactants and products are each at their lowest found, and apart, from runs that aren't among those timed here. Atoms count as bonded within 1.22 times the sum of their covalent radii plus 0.1 Å, and hollows of different stacking aren't told apart.", "search": "The learned potential PET-MAD began 18 scans and 40 guesses with the bonds half made, and refined the lowest, which it also tried at 24 other places. Another learned potential climbed from 32 copies of the lowest tops. DFT tried 4 of the lowest paths, and a lower one may exist. Moves between sites and conformers are taken to be faster than the step. One calculator jumped between all these structures, which is the likely cause of any warning on its trajectory's energy.", "known_errors": ["Against 15 barriers of small molecules on Ru, Rh, Ir and NiAl, derived from measurements (three are those of functionals that match molecular beams, one of them RPBE), the mean absolute error was 0.41 eV (46% of the mean size) in rev-vdW-DF2, 0.50 (55%) in r²SCAN+rVV10, 0.35 (39%) in optB88-vdW and 0.16 (18%) in RPBE. On average rev-vdW-DF2 put the 7 from the gas 0.56 eV (77%) too low, the 5 splittings on the surface 0.29 eV (31%) too low and the 3 recombinations 0.28 eV (22%) too high. In rev-vdW-DF2, 29 differences between them of over 0.2 eV (0.87 on average) were 58% off, and 86% had the right sign. So rev-vdW-DF2 missed our pass mark (0.2 eV and 25%, with differences under 50% off and 85% right in sign). RPBE met it. Trends between faces are barely tested. No measured case had a halogen, a precursor or a large ligand, or was on Mo or a silicide.", "In all 26 whole reactions that were checked against tabulated enthalpies (of metal halides, carbonyls and RuO₄), all four methods put the way from the gaseous precursor to the film too far uphill, by a mean 1.6 to 1.9 eV a molecule (47% to 57% of the mean size). Their spread doesn't show this error, and how it's shared among the steps is unknown.", "A random 162 steps were searched again on PET-MAD alone, about three times as hard and from another seed. In rev-vdW-DF2 its top was over 0.1 eV lower (about 14% of a typical barrier) in 24, and that much higher in 11. Only 10 of the lower ones were converged saddles that lead to the products, and those were at most 0.5 eV lower.", "As a test of the program alone, VASP made r²SCAN+rVV10 single points on the same structures for 1099 steps of smaller fragments without spin. Its barriers differed from our DFT code's by a mean 0.004 eV (0.6% of their mean size), and by at most 0.03."], "outcome": "The top is a saddle that was converged on DFT's forces, with a negative curvature along its mode. DFT relaxations from its two sides gave the structures before and after it. Those could stop at 0.05 eV/Å, so either may be a shelf and no true minimum. The Co–F distance is already 2.34 Å in the minimum before this saddle, as such a bond is stretched in the reactant too.", "top_above_the_reactants_eV": {"rev-vdW-DF2": 0.36, "r²SCAN+rVV10": 0.42, "optB88-vdW": 0.38, "RPBE": 0.47, "range": "0.11 eV, 27% of their mean size (0.06 eV without RPBE)"}, "reaction_energy_eV": {"rev-vdW-DF2": -0.19, "r²SCAN+rVV10": -0.03, "optB88-vdW": -0.18, "RPBE": -0.28, "range": "0.25 eV, 147% of their mean size (0.16 eV without RPBE)", "signs": "too near zero to tell"}, "rates": {"about": "By transition-state theory, at kT/h over the highest in free energy of the top and the two sides, with no tunnelling, diffusion or count of equivalent paths. Where two fragments meet, a constant is per site, and is to be multiplied by both coverages. The adsorbate's atoms vibrate harmonically on a rigid slab, with imaginary modes and those under 50 cm⁻¹ raised to that, which understates the entropy of what is loosely bound.", "°C": [200, 300, 400], "forward": {"rev-vdW-DF2_zero_point_change_to_the_top_eV": -0.02, "rev-vdW-DF2_prefactor_over_the_top_at_300_°C_per_s": "1.8e+12", "log10_rate_constant_per_s": {"rev-vdW-DF2": [8.6, 9.3, 9.7], "r²SCAN+rVV10": [8.0, 8.7, 9.3], "optB88-vdW": [8.4, 9.1, 9.6], "RPBE": [7.5, 8.3, 8.9], "range": [1.1, 1.0, 0.8], "range_without_RPBE": [0.6, 0.6, 0.4]}}, "backward": {"rev-vdW-DF2_zero_point_change_to_the_top_eV": -0.03, "rev-vdW-DF2_prefactor_over_the_top_at_300_°C_per_s": "1.8e+12", "log10_rate_constant_per_s": {"rev-vdW-DF2": [6.7, 7.7, 8.4], "r²SCAN+rVV10": [7.7, 8.5, 9.1], "optB88-vdW": [6.6, 7.6, 8.4], "RPBE": [4.6, 6.0, 6.9], "range": [3.1, 2.5, 2.2], "range_without_RPBE": [1.1, 0.9, 0.7]}}}, "in_rev-vdW-DF2": {"apart": {"Co(PF3)3*": "Co to 4 Co; P to 1 Co (×3)", "Co(PF3)2*": "Co to 3 Co; P to 1 Co (×2)", "PF3*": "P to 1 Co"}, "along_the_path": {"before": {"eV_against_the_top_on_the_structures_mesh": -0.36, "parting_Co1–F8_Å": 2.34, "bonded": "Co to 4 Co; P to 1 Co (×3)"}, "top": {"eV_against_the_top_on_the_structures_mesh": 0.0, "parting_Co1–F8_Å": 2.64, "bonded": "Co to 4 Co; P to 3 Co; P to 1 Co (×2)"}, "after": {"eV_against_the_top_on_the_structures_mesh": -0.05, "parting_Co1–F8_Å": 2.86, "bonded": "Co to 4 Co; P to 3 Co; P to 1 Co (×2)"}}, "at_the_top": {"bonds_to_the_slab_Å": {"Co1–Co(s)": [2.19, 2.25, 2.59, 2.66], "P3–Co(s)": [2.27, 2.32, 2.39], "P7–Co(s)": [2.06], "P11–Co(s)": [2.05]}, "own_bonds_Å": {"F2–P3": 1.61, "Co1–F4": 2.11, "P3–F4": 1.73, "P3–F5": 1.61, "F6–P7": 1.58, "P7–F8": 1.61, "P7–F9": 1.59, "F10–P11": 1.59, "P11–F12": 1.58, "Co1–F13": 2.22, "P11–F13": 1.66}, "bader_charge_e": -0.29, "bader_charges_e": {"Co1": 0.5, "F2": -0.79, "P3": 1.94, "F4": -0.76, "F5": -0.79, "F6": -0.8, "P7": 2.26, "F8": -0.8, "F9": -0.81, "F10": -0.8, "P11": 2.15, "F12": -0.8, "F13": -0.78}, "work_function_eV": {"clean": 5.22, "with_it": 5.48}, "d_band_centre_of_the_bonded_atoms_when_clean_eV": -1.39, "moment_of_the_cell_μB": {"clean": 165.6, "with_it": 164.2}, "largest_move_of_a_slab_atom_Å": 0.24, "wavenumbers_cm-1": "41i 27 36 38 44 52 62 73 79 121 128 144 157 171 174 177 185 187 194 204 243 302 333 334 340 341 347 451 477 478 493 629 710 728 740 785 796 801 812", "structure_Å": "Co1 0.00 0.00 1.73; F2 -3.20 1.61 2.79; P3 -3.09 0.28 1.90; F4 -1.76 -0.26 2.86; F5 -4.12 -0.54 2.81; F6 -1.62 4.12 2.97; P7 -0.40 3.53 2.16; F8 -0.14 2.26 3.10; F9 0.72 4.44 2.83; F10 2.71 -2.67 2.89; P11 2.48 -1.27 2.20; F12 3.67 -0.50 2.91; F13 1.35 -0.78 3.31; Co(s) -0.55 -1.12 -0.08; Co(s) -1.72 1.08 0.11; Co(s) 1.96 -1.01 0.23; Co(s) 0.76 1.18 -0.04; Co(s) -2.99 -1.03 0.04; Co(s) -4.20 1.10 0.04; Co(s) -0.49 3.30 0.11"}}, "notes": ["Whatever has over nine atoms other than H is in a wider cell than the rest. Each energy is taken against its own cell's clean slab."], "doubts": ["Some of these results are doubtful; see the notes after them."], "notes_on_the_results": {"doubts": ["Co(PF3)3* has a ligand that touches its Co only by another atom than the usual P, which is 3.38 Å away.", "Co(PF3)3* has a ligand that touches its Co only by another atom than the usual P, which is 3.38 Å away.", "Co(PF3)3* has a ligand that touches its Co only by another atom than the usual P, which is 2.81 Å away.", "Co(PF3)3* changes the cell's moment by -1.2 μB in rev-vdW-DF2, but by +2.4 in r²SCAN+rVV10, so their magnetic states may differ.", "Co(PF3)3* is 0.17 eV higher in rev-vdW-DF2 in the lowest pose found with no bond past the usual limit.", "Co(PF3)2* has a ligand that touches its Co only by another atom than the usual P, which is 3.13 Å away.", "Co(PF3)2* has a ligand that touches its Co only by another atom than the usual P, which is 3.13 Å away.", "The top changes the cell's moment by -1.4 μB in rev-vdW-DF2, but by +2.3 in r²SCAN+rVV10, so their magnetic states may differ."]}, "run_times": ["a search for a fragment's poses with the learned potential PET-MAD (113 atoms): 1,707 s on 16 vCPUs (AMD EPYC).", "a search for a step's saddles with the learned potential PET-MAD (113 atoms): 3,548 s on 16 vCPUs (AMD EPYC).", "rev-vdW-DF2 search for a saddle and its ends in our DFT code, with the learned potential PET-MAD choosing the steps, 4 runs (113 atoms): 940 to 7,958 s each on 16 vCPUs (AMD EPYC).", "rev-vdW-DF2 relaxation of a slab in our DFT code (100 atoms): 225 s on 16 vCPUs (AMD EPYC).", "rev-vdW-DF2 single point on a slab in our DFT code, with a search for lower electronic states, 3 runs (100 to 113 atoms): 259 to 348 s each on 16 vCPUs (AMD EPYC).", "r²SCAN+rVV10 single point on a slab in our DFT code, with a search for lower electronic states, 2 runs (100 to 113 atoms): 455 to 1,158 s each on 16 vCPUs (AMD EPYC, Intel Xeon).", "optB88-vdW single point on a slab in our DFT code, with a search for lower electronic states, 2 runs (100 to 113 atoms): 285 to 317 s each on 16 vCPUs (AMD EPYC).", "RPBE single point on a slab in our DFT code, with a search for lower electronic states, 2 runs (100 to 113 atoms): 274 to 281 s each on 16 vCPUs (AMD EPYC).", "searches for saddles and their ends with a learned potential, and not DFT (113 atoms): 21 s on one shared H100.", "rev-vdW-DF2 relaxation of a held top in our DFT code, with the learned potential PET-MAD choosing the steps (113 atoms): 287 s on 16 vCPUs (Intel Xeon).", "rev-vdW-DF2 force constants of an adsorbate by finite differences in our DFT code, 3 runs (113 atoms): 1,214 to 3,543 s each on 16 vCPUs (AMD EPYC, Intel Xeon)."]}